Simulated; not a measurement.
{"formula": "BaPd4Ag8", "space_group": "I4/mmm", "property": "relaxed structure and formation energy", "method": {"name": "r²SCAN", "program": "dft", "known_error": "On alloys and other crystals with few anions or none in our tests, it missed measured formation enthalpies by 0.05 eV per atom and volumes by 1.5% on average. Its competing phases and elements may have used any of our builds. Put on one zero, their energies agreed within 0.13 meV per atom in nine of ten, but about one magnetic run in fifty ended in another state."}, "notes": ["A learned potential took the relaxation's first steps, and DFT finished it. No distortion of lower symmetry was looked for, except any that an order of spins or orbitals brings, so the crystal may be unstable against one.", "The hull is built from a list of measured and predicted phases of these elements, in the same method. Most of those were relaxed by a learned potential and then loosely by DFT, which in a few left the potential's cell as it was.", "In our tests the cohesive energies of 22 transition metals missed by 0.4 eV per atom on average, and a compound carries its elements' errors in proportion.", "The states at the Fermi level are averaged over about 0.1 eV.", "A label such as Ag1 counts that element's sites, in the structure's order.", "The formation energy is relative to bcc Ba, fcc Pd (ferromagnetic in r²SCAN, unlike the real metal; the moments lower that metal by about 10 meV per Pd atom) and fcc Ag.", "Our list of phases has no other structure of this formula, so none was compared."], "values": {"formation_energy_eV_per_atom": -0.182, "energy_above_hull_meV_per_atom": 21, "cohesive_energy_eV_per_atom": 3.37, "band_gap_eV": 0.0, "states_at_fermi_level_per_eV_per_atom": 0.29, "unenhanced_sommerfeld_coefficient_mJ_per_K2_per_mol_of_atoms": 0.69, "density_g_per_cm3": 9.73, "volume_Å3_per_atom": 18.72, "magnetic_order": "none", "dimensions_of_bonding": 3, "is_polar": false, "nearest_neighbours_Å": {"Pd–Ag": 2.73, "Ag–Ag": 2.8, "Ba–Ag": 3.31}, "neighbours": {"Ba": "12 Ag (4 at 3.31 and 8 at 3.49 Å) and 8 Pd at 3.60 Å", "Pd": "8 Ag (4 at 2.73 and 4 at 2.89 Å), 2 Pd at 2.74 Å and 2 Ba at 3.60 Å [icosahedron]", "Ag1": "9 Ag (5 at 2.80 to 2.98 and 4 at 3.38 Å), 4 Pd at 2.89 Å and 1 Ba at 3.31 Å", "Ag2": "4 Pd at 2.73 Å, 6 Ag (2 at 2.91, 2 at 2.98 and 2 at 3.05 Å) and 2 Ba at 3.49 Å [distorted icosahedron]"}, "lowest_mixture_of_other_formulas": [{"formula": "PdAg3", "space_group": "P4/mmm", "share_of_atoms": 0.615, "formation_energy_eV_per_atom": -0.075, "structure_is_by_analogy": true}, {"formula": "Ba3Pd5Ag10", "space_group": "Amm2", "share_of_atoms": 0.231, "formation_energy_eV_per_atom": -0.33, "structure_is_from": "our own calculations"}, {"formula": "Ba3Pd7Ag2", "space_group": "R-3m", "share_of_atoms": 0.154, "formation_energy_eV_per_atom": -0.526, "structure_is_from": "Alexandria"}], "energy_above_that_mixture_meV_per_atom": 21}, "structure": {"cell": {"a": 9.417, "c": 5.487}, "sites": [["Ba", "2a", 0, 0, 0], ["Pd", "8f", 0.25, 0.25, 0.25], ["Ag", "8i", 0.3514, 0, 0], ["Ag", "8j", 0.2709, 0.5, 0]], "relaxed_in": "r²SCAN", "before_relaxation": {"source": "a calculated one from the Alexandria database", "space_group": "I4/mmm", "cell": {"a": 9.496, "c": 5.585}, "sites": [["Ba", "2a", 0, 0, 0], ["Pd", "8f", 0.25, 0.25, 0.25], ["Ag", "8i", 0.3508, 0, 0], ["Ag", "8j", 0.2729, 0.5, 0]]}}, "notes_on_the_results": {"notes": ["The relaxed crystal is itself among the listed phases, one from Alexandria.", "No lower state came from starting with parallel spins."]}, "run_times": {"relaxation_and_ground_state": ["The learned potential PET-MAD, first guess at the structure, which DFT may not use (13 atoms): 10 s on 4 vCPUs (Intel Xeon).", "r²SCAN single point, 5 runs (13 atoms): from 13 s (45 k-points, spin-polarised) to 26 s (360 k-points) on 4 vCPUs (AMD EPYC), summing to 97 s.", "r²SCAN relaxation (13 atoms, 160 k-points, 4 steps): 10 s on 16 vCPUs (AMD EPYC).", "r²SCAN single point with band energies (13 atoms, 180 k-points, bands at 94 k-points): 16 s on 16 vCPUs (AMD EPYC).", "Together these used 14 vCPU-minutes."]}}